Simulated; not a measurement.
{"formula": "Sc4AlSnN2", "space_group": "P-6m2", "property": "relaxed structure and formation energy", "method": {"name": "r²SCAN", "program": "dft", "known_error": "On compounds other than oxides and halides in our tests, it missed measured formation enthalpies by 0.06 eV per atom and volumes by 1.6% on average. Its competing phases and elements may have used any of our builds. Put on one zero, their energies agreed within 0.13 meV per atom in nine of ten, but about one magnetic run in fifty ended in another state."}, "notes": ["A learned potential took the relaxation's first steps, and DFT finished it. No distortion of lower symmetry was looked for, except any that an order of spins or orbitals brings, so the crystal may be unstable against one.", "The values with spin–orbit coupling rest on a further run, with no atom moved. All the others leave it out.", "The hull is built from a list of measured and predicted phases of these elements, in the same method. Most of those were relaxed by a learned potential and then loosely by DFT, which in a few left the potential's cell as it was.", "In our tests the cohesive energies of 22 transition metals missed by 0.4 eV per atom on average, and a compound carries its elements' errors in proportion.", "The states at the Fermi level are averaged over about 0.1 eV.", "A label such as Sc1 counts that element's sites, in the structure's order.", "Our list of phases has no other structure of this formula, so none was compared."], "structure": {"cell": {"a": 3.252, "c": 14.447}, "sites": [["Sc", "2g", 0, 0, 0.331], ["Sc", "2h", "1/3", "2/3", 0.1643], ["Al", "1a", 0, 0, 0], ["Sn", "1d", "1/3", "2/3", 0.5], ["N", "2i", "2/3", "1/3", 0.2501]], "relaxed_in": "r²SCAN", "before_relaxation": {"source": "a calculated one from the Open Quantum Materials Database", "space_group": "P-6m2", "cell": {"a": 3.252, "c": 14.443}, "sites": [["Sc", "2g", 0, 0, 0.3311], ["Sc", "2h", "1/3", "2/3", 0.1638], ["Al", "1a", 0, 0, 0], ["Sn", "1d", "1/3", "2/3", 0.5], ["N", "2i", "2/3", "1/3", 0.2497]]}}, "values": {"formation_energy_eV_per_atom": -1.32, "energy_above_hull_meV_per_atom": 103, "cohesive_energy_eV_per_atom": 5.39, "band_gap_eV": 0.0, "states_at_fermi_level_per_eV_per_atom": 0.43, "unenhanced_sommerfeld_coefficient_mJ_per_K2_per_mol_of_atoms": 1.01, "density_g_per_cm3": 4.44, "volume_Å3_per_atom": 16.54, "magnetic_order": "none", "formation_energy_with_spin_orbit_eV_per_atom": -1.32, "band_gap_with_spin_orbit_eV": 0.0, "states_at_fermi_level_with_spin_orbit_per_eV_per_atom": 0.43, "dimensions_of_bonding": 3, "is_polar": false, "nearest_neighbours_Å": {"Sc–N": 2.21, "Sc–Al": 3.03, "Sc–Sn": 3.08}, "neighbours": {"Sc1": "3 N at 2.21 Å, 9 Sc (3 at 3.05 and 6 at 3.25 Å) and 3 Sn at 3.08 Å", "Sc2": "3 N at 2.25 Å, 3 Al at 3.03 Å and 9 Sc (3 at 3.05 and 6 at 3.25 Å)", "Al": "6 Sc at 3.03 Å and 6 Al at 3.25 Å [anticuboctahedron]", "Sn": "6 Sc at 3.08 Å and 6 Sn at 3.25 Å [anticuboctahedron]", "N": "6 Sc (3 at 2.21 and 3 at 2.25 Å) [NSc₆ octahedron, angles 86 to 95°]"}, "lowest_mixture_of_other_formulas": [{"formula": "ScN", "space_group": "Fm-3m", "share_of_atoms": 0.5, "formation_energy_eV_per_atom": -2.18, "structure_is_from": "the Materials Project"}, {"formula": "Sc5Sn3", "space_group": "P6_3/mcm", "share_of_atoms": 0.2, "formation_energy_eV_per_atom": -0.753, "structure_is_from": "the Materials Project"}, {"formula": "ScAl2", "space_group": "Fd-3m", "share_of_atoms": 0.169, "formation_energy_eV_per_atom": -0.53, "structure_is_from": "the Materials Project"}, {"formula": "Sc11Al2Sn8", "space_group": "I4/mmm", "share_of_atoms": 0.131, "formation_energy_eV_per_atom": -0.707, "structure_is_by_analogy": true}], "energy_above_that_mixture_meV_per_atom": 103}, "notes_on_the_results": {"notes": ["Through its 3 N, each Sc shares edges with 3 Sc, and corners with 9 Sc (Sc–N–Sc 93 to 178°). That count leaves out Al and Sn.", "The formation energy is relative to hcp Sc (ferromagnetic in r²SCAN, unlike the real metal; the moments lower that metal by about 40 meV per Sc atom), fcc Al, grey Sn and N₂ molecules.", "No lower state came from starting with parallel spins."]}, "run_times": {"relaxation_and_ground_state": ["The learned potential PET-MAD, first guess at the structure, which DFT may not use (8 atoms): 15 s on 4 vCPUs (AMD EPYC).", "r²SCAN single point, 5 runs (8 atoms): from 8 s (363 k-points, light settings) to 17 s (900 k-points) on 4 vCPUs (AMD EPYC), summing to 69 s.", "r²SCAN relaxation (8 atoms, 432 k-points, 5 steps): 17 s on 4 vCPUs (AMD EPYC).", "r²SCAN single point with band energies (8 atoms, 432 k-points, bands at 150 k-points): 18 s on 4 vCPUs (AMD EPYC).", "r²SCAN single point with density of states (8 atoms, 162 k-points, 1,296-point k-mesh for the density of states): 18 s on 4 vCPUs (AMD EPYC).", "r²SCAN+SOC single point with density of states (8 atoms, 162 k-points, 1,296-point k-mesh for the density of states): 18 s on 16 vCPUs (AMD EPYC).", "Together these used 14 vCPU-minutes."]}}